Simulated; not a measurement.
{"material": "amorphous Hf₀.₅La₀.₅O₁.₂₇N₀.₃₂ on InSb", "family": "amorphous insulators on silicon, germanium and other cubic channels", "design": {"channel": "InSb", "host": "La", "guest": "Hf", "share": 0.5, "nitrogen": 0.2}, "what": "one periodic stack of amorphous Hf₀.₅La₀.₅O₁.₂₇N₀.₃₂ and InSb(001), with two interfaces", "formula": "Hf33In48La33N23O93Sb40", "method": "A stack is periodic, with two abrupt interfaces on InSb(001), and has no native oxide, interlayer, hydrogen or fixed charge. Both of the channel's faces end in In. The insulator has just enough extra anions to take the electrons of the faces' cut bonds. The insulator was melted and quenched between the faces by the learned potential PET-MAD, with every mass set to 25 u, under restraints that keep the channel whole, its back bonds free of anions, the anions apart and the film unpolarised. Then r²SCAN relaxed it for up to about eight steps at one k-point, with the channel's inner planes held, and lined up the two sides by the potentials at their atoms. The insulator's edges are medians over 6 cells of the glass alone, which PET-MAD quenched and r²SCAN relaxed. They are from PBE0 with 1/ε∞ of exact exchange, in one snapshot of PET-MAD's zero-point and 300 K vibrations. The channel's edges are HSE06's at r²SCAN's lattice, with the valence edge raised as spin–orbit coupling raises r²SCAN's. The code is our DFT code, but for the channel's lattice and spin–orbit shift and the glass's ε∞, which are VASP's.", "check_against_measurements": {"summary": "This method failed its check, against internal photoemission from one group on 12 channels and photoemission from seven groups on silicon. Between channels, a change in the insulator's conduction edge over the channel's valence edge was 0.68 eV off (root mean square), where 0.5 was allowed and predicting no change gives 0.70. A change of insulator was 0.69 eV off for electrons, against 0.64, and 0.87 for holes, against 0.92. Without silica, both were about twice as far off as predicting no change. Against internal photoemission, the conduction edges of insulators other than silica lay 0.5 eV too low on silicon, on average, and 0.5 eV too high on germanium. Barriers for holes were 0.7 eV too high on average, and Al₂O₃'s and HfO₂'s on silicon 0.9 to 2.3 eV too high. Nine of the alloy channels weren't compared, SiGe among them. The channel's gap, which the barrier for electrons subtracts, is unchecked, as are the density, the permittivity and the bonds.", "properties": {}}, "caveats": ["The potential feels no long-range field, and it sets where the ions near the interface end up, and so the interface's dipole. Melting eight pairs again in r²SCAN moved their mean barriers by up to 0.7 eV, and the standard errors leave that out.", "A stack has a gap if r²SCAN gives it over 0.3 eV at its one k-point. The others are averaged in, and the mean is unsound if they are the majority.", "By our own rule, a cell is partly crystallised if its cations' strongest Bragg peak is over half a perfect crystal's. Glassy ones have 0.15 to 0.4 of it, and some lie between.", "The hybrid's gaps of these glasses can miss those of real films by about 2 eV either way. Silica's is 9.9 eV against a measured 8.9 (Afanas'ev and Stesmans, 2000)."], "caution": "Some of these results are doubtful; see the notes after them.", "this_stack": {"electron_barrier_ev": 2.671, "hole_barrier_ev": 1.736, "r2scan_gap_at_one_k_point_ev": 0.906}, "mean_of_all_stacks": {"electron_barrier_ev": 2.874, "hole_barrier_ev": 1.534, "percent_with_a_gap": 90.0}, "partly_crystallised": false, "strongest_bragg_peak_of_the_cations": 0.213, "mean_atom_of_the_channel_faces": {"bonds_to_insulator_anions": 2.0, "bonds_to_insulator_cations": 0.188, "bonds_along_the_face": 0.125, "share_with_under_four_bonds": 0.062}, "largest_force_left_ev_angstrom": 0.602, "quench_ps": 13.8, "structure_from_learned_potential": {"lattice_angstrom": [[13.113, 0.0, 0.0], [0.0, 13.113, 0.0], [0.0, 0.0, 35.448]], "sites_fractional": [["In", 0.0226, 0.0078, 0.4708], ["In", 0.2271, 0.2108, 0.4318], ["In", 0.9396, 0.481, 0.4635], ["In", 0.2696, 0.7833, 0.4558], ["In", 0.4796, 0.9488, 0.4676], ["In", 0.7718, 0.2598, 0.4625], ["In", 0.4941, 0.4957, 0.4719], ["In", 0.7891, 0.765, 0.4555], ["Sb", 0.1196, 0.389, 0.4171], ["Sb", 0.4003, 0.1055, 0.4155], ["Sb", 0.1238, 0.888, 0.415], ["Sb", 0.3845, 0.6265, 0.4189], ["Sb", 0.6258, 0.377, 0.4191], ["Sb", 0.8788, 0.1142, 0.4204], ["Sb", 0.633, 0.8757, 0.4177], ["Sb", 0.8745, 0.6157, 0.4078], ["In", 0.9967, 0.2481, 0.3716], ["In", 0.2555, 0.0031, 0.3681], ["In", 0.0057, 0.7545, 0.3685], ["In", 0.2581, 0.5075, 0.3704], ["In", 0.5074, 0.2547, 0.3701], ["In", 0.7518, 0.0033, 0.3699], ["In", 0.5042, 0.75, 0.3706], ["In", 0.7381, 0.4893, 0.3669], ["Sb", 0.125, 0.125, 0.3237], ["Sb", 0.375, 0.375, 0.3237], ["Sb", 0.125, 0.625, 0.3237], ["Sb", 0.375, 0.875, 0.3237], ["Sb", 0.625, 0.125, 0.3237], ["Sb", 0.875, 0.375, 0.3237], ["Sb", 0.625, 0.625, 0.3237], ["Sb", 0.875, 0.875, 0.3237], ["In", 0.0, 0.0, 0.2774], ["In", 0.25, 0.25, 0.2774], ["In", 0.0, 0.5, 0.2774], ["In", 0.25, 0.75, 0.2774], ["In", 0.5, 0.0, 0.2774], ["In", 0.75, 0.25, 0.2774], ["In", 0.5, 0.5, 0.2774], ["In", 0.75, 0.75, 0.2774], ["Sb", 0.125, 0.375, 0.2312], ["Sb", 0.375, 0.125, 0.2312], ["Sb", 0.125, 0.875, 0.2312], ["Sb", 0.375, 0.625, 0.2312], ["Sb", 0.625, 0.375, 0.2312], ["Sb", 0.875, 0.125, 0.2312], ["Sb", 0.625, 0.875, 0.2312], ["Sb", 0.875, 0.625, 0.2312], ["In", 0.0, 0.25, 0.185], ["In", 0.25, 0.0, 0.185], ["In", 0.0, 0.75, 0.185], ["In", 0.25, 0.5, 0.185], ["In", 0.5, 0.25, 0.185], ["In", 0.75, 0.0, 0.185], ["In", 0.5, 0.75, 0.185], ["In", 0.75, 0.5, 0.185], ["Sb", 0.125, 0.125, 0.1387], ["Sb", 0.375, 0.375, 0.1387], ["Sb", 0.125, 0.625, 0.1387], ["Sb", 0.375, 0.875, 0.1387], ["Sb", 0.625, 0.125, 0.1387], ["Sb", 0.875, 0.375, 0.1387], ["Sb", 0.625, 0.625, 0.1387], ["Sb", 0.875, 0.875, 0.1387], ["In", 0.0049, 0.9989, 0.0897], ["In", 0.2302, 0.2686, 0.0941], ["In", 0.9949, 0.5067, 0.0914], ["In", 0.2348, 0.7678, 0.0893], ["In", 0.5021, 0.9962, 0.0931], ["In", 0.7515, 0.2519, 0.0908], ["In", 0.508, 0.494, 0.0921], ["In", 0.7404, 0.758, 0.094], ["Sb", 0.1152, 0.3884, 0.041], ["Sb", 0.3554, 0.1291, 0.0549], ["Sb", 0.121, 0.8932, 0.0327], ["Sb", 0.3707, 0.6256, 0.0542], ["Sb", 0.6331, 0.3789, 0.0429], ["Sb", 0.8873, 0.1359, 0.045], ["Sb", 0.6095, 0.8642, 0.0432], ["Sb", 0.8642, 0.64, 0.0474], ["In", 0.9816, 0.2853, 0.9868], ["In", 0.2002, 0.0992, 0.9975], ["In", 0.9295, 0.801, 0.9986], ["In", 0.3021, 0.4674, 0.006], ["In", 0.4826, 0.2464, 0.0088], ["In", 0.7797, 0.9684, 0.012], ["In", 0.4604, 0.6805, 0.9863], ["In", 0.7209, 0.5499, 0.9972], ["La", 0.6102, 0.7509, 0.5977], ["O", 0.5116, 0.9564, 0.9189], ["Hf", 0.5526, 0.2683, 0.6279], ["La", 0.4511, 0.9858, 0.9819], ["Hf", 0.9936, 0.5441, 0.76], ["N", 0.3887, 0.5029, 0.8766], ["O", 0.5227, 0.9126, 0.594], ["O", 0.4788, 0.7411, 0.5527], ["La", 0.9952, 0.9729, 0.8517], ["La", 0.1215, 0.8867, 0.5772], ["La", 0.3597, 0.6558, 0.8366], ["N", 0.0228, 0.7473, 0.556], ["O", 0.6932, 0.3342, 0.6409], ["Hf", 0.8654, 0.8886, 0.6442], ["O", 0.2923, 0.7293, 0.8989], ["O", 0.5317, 0.9854, 0.5224], ["N", 0.3644, 0.8606, 0.4936], ["N", 0.7327, 0.1999, 0.6975], ["O", 0.8998, 0.0954, 0.8139], ["O", 0.7612, 0.8749, 0.6882], ["O", 0.4342, 0.8651, 0.8431], ["O", 0.1739, 0.696, 0.4934], ["O", 0.0848, 0.9643, 0.9197], ["O", 0.1416, 0.6525, 0.6344], ["O", 0.764, 0.5595, 0.8223], ["O", 0.9875, 0.2066, 0.5375], ["O", 0.3132, 0.9626, 0.8904], ["Hf", 0.2734, 0.5977, 0.7227], ["Hf", 0.683, 0.1861, 0.947], ["N", 0.8725, 0.5416, 0.6549], ["O", 0.7705, 0.7887, 0.8048], ["O", 0.2343, 0.4109, 0.9163], ["O", 0.8511, 0.235, 0.9478], ["La", 0.114, 0.7808, 0.9173], ["Hf", 0.2287, 0.5224, 0.6311], ["O", 0.4515, 0.1641, 0.6475], ["O", 0.3971, 0.099, 0.8305], ["Hf", 0.9817, 0.5542, 0.9404], ["O", 0.469, 0.3061, 0.8905], ["La", 0.9794, 0.5974, 0.601], ["O", 0.307, 0.9823, 0.7726], ["Hf", 0.8073, 0.5939, 0.703], ["Hf", 0.8526, 0.3115, 0.5449], ["O", 0.5648, 0.2222, 0.7968], ["O", 0.634, 0.5087, 0.5054], ["N", 0.713, 0.2555, 0.5174], ["Hf", 0.1282, 0.2937, 0.9141], ["O", 0.0472, 0.1624, 0.8893], ["Hf", 0.7905, 0.2071, 0.6419], ["O", 0.2711, 0.7378, 0.7013], ["N", 0.7856, 0.3162, 0.8358], ["O", 0.951, 0.3986, 0.574], ["La", 0.3657, 0.8242, 0.7506], ["Hf", 0.7662, 0.5827, 0.5265], ["O", 0.3801, 0.9236, 0.6932], ["O", 0.167, 0.8892, 0.6427], ["O", 0.9536, 0.9439, 0.5997], ["O", 0.8624, 0.997, 0.8925], ["O", 0.1238, 0.6279, 0.7367], ["N", 0.2613, 0.2137, 0.8946], ["O", 0.7355, 0.7257, 0.5096], ["La", 0.9425, 0.0788, 0.9411], ["N", 0.0005, 0.6294, 0.8081], ["O", 0.3841, 0.3344, 0.8187], ["La", 0.3113, 0.6635, 0.5389], ["La", 0.7005, 0.9467, 0.9044], ["O", 0.3811, 0.529, 0.5129], ["N", 0.5343, 0.747, 0.664], ["O", 0.5247, 0.3381, 0.579], ["La", 0.3161, 0.2943, 0.6752], ["O", 0.1729, 0.0241, 0.8474], ["O", 0.2999, 0.8471, 0.5769], ["N", 0.9637, 0.4313, 0.8044], ["O", 0.526, 0.6143, 0.8146], ["O", 0.8161, 0.0067, 0.5441], ["O", 0.4823, 0.3546, 0.5028], ["O", 0.7803, 0.6396, 0.5775], ["O", 0.6537, 0.5328, 0.6885], ["O", 0.1259, 0.2662, 0.6871], ["O", 0.3181, 0.6498, 0.7725], ["Hf", 0.3085, 0.9627, 0.8311], ["La", 0.3357, 0.8086, 0.6443], ["O", 0.928, 0.6764, 0.7255], ["N", 0.406, 0.3667, 0.9857], ["O", 0.9772, 0.9172, 0.6835], ["Hf", 0.6131, 0.3644, 0.5315], ["O", 0.357, 0.5703, 0.9582], ["N", 0.9149, 0.3379, 0.4876], ["O", 0.414, 0.8174, 0.9608], ["O", 0.0299, 0.7978, 0.8611], ["La", 0.3402, 0.3879, 0.5498], ["N", 0.5909, 0.989, 0.6998], ["O", 0.8345, 0.5155, 0.9569], ["Hf", 0.4547, 0.0563, 0.6889], ["Hf", 0.8042, 0.4372, 0.7968], ["N", 0.1021, 0.1834, 0.9621], ["O", 0.4269, 0.1323, 0.7359], ["O", 0.7497, 0.4324, 0.5563], ["O", 0.7468, 0.8704, 0.6019], ["La", 0.7906, 0.4061, 0.9041], ["O", 0.8418, 0.1932, 0.5838], ["Hf", 0.6267, 0.6504, 0.909], ["O", 0.2615, 0.4759, 0.686], ["O", 0.1313, 0.6018, 0.9354], ["N", 0.5985, 0.6163, 0.9651], ["La", 0.4491, 0.1302, 0.9007], ["Hf", 0.12, 0.2811, 0.7422], ["La", 0.9683, 0.2607, 0.8318], ["N", 0.8495, 0.4804, 0.7379], ["O", 0.5434, 0.8019, 0.7541], ["N", 0.9988, 0.9138, 0.7829], ["O", 0.6621, 0.337, 0.9423], ["O", 0.6446, 0.4369, 0.7726], ["Hf", 0.9657, 0.0557, 0.7637], ["O", 0.2549, 0.5312, 0.5746], ["La", 0.5852, 0.6046, 0.7551], ["O", 0.0289, 0.991, 0.529], ["O", 0.927, 0.27, 0.6481], ["N", 0.6415, 0.5086, 0.89], ["La", 0.6062, 0.8152, 0.8254], ["Hf", 0.1945, 0.0698, 0.9038], ["N", 0.2597, 0.231, 0.7595], ["O", 0.275, 0.1037, 0.6823], ["La", 0.0698, 0.754, 0.6817], ["Hf", 0.3343, 0.3523, 0.8724], ["La", 0.0937, 0.0483, 0.663], ["La", 0.6481, 0.3524, 0.713], ["La", 0.6546, 0.0299, 0.5705], ["Hf", 0.0636, 0.2746, 0.4975], ["Hf", 0.6136, 0.8287, 0.7029], ["O", 0.0233, 0.396, 0.9448], ["O", 0.9687, 0.7145, 0.9504], ["N", 0.9188, 0.5815, 0.5101], ["N", 0.5377, 0.1452, 0.9657], ["Hf", 0.4321, 0.8817, 0.5485], ["O", 0.1885, 0.5787, 0.856], ["O", 0.3001, 0.0538, 0.9531], ["Hf", 0.0489, 0.5108, 0.8465], ["La", 0.851, 0.828, 0.7513], ["O", 0.7508, 0.0439, 0.9595], ["Hf", 0.2563, 0.0895, 0.7375], ["O", 0.5078, 0.725, 0.8884], ["O", 0.1149, 0.1528, 0.4699], ["O", 0.1691, 0.3257, 0.5316], ["O", 0.066, 0.1164, 0.6027], ["O", 0.3616, 0.6176, 0.6391], ["O", 0.6546, 0.1421, 0.8949], ["La", 0.7269, 0.4971, 0.6199], ["La", 0.7045, 0.1483, 0.8273], ["O", 0.0046, 0.2143, 0.7679], ["La", 0.8544, 0.8358, 0.5494], ["O", 0.5008, 0.3536, 0.6723], ["La", 0.5075, 0.4356, 0.9387], ["La", 0.8611, 0.6876, 0.8502], ["La", 0.0818, 0.3014, 0.5971], ["O", 0.2629, 0.8216, 0.8131], ["La", 0.9771, 0.4046, 0.6811], ["Hf", 0.4997, 0.5965, 0.6631], ["O", 0.9321, 0.7531, 0.6377], ["Hf", 0.9421, 0.0762, 0.5676], ["O", 0.8152, 0.0502, 0.6501], ["O", 0.0885, 0.364, 0.8646], ["O", 0.271, 0.3589, 0.6168], ["O", 0.4398, 0.5781, 0.7163], ["La", 0.1049, 0.7645, 0.7983], ["Hf", 0.022, 0.7019, 0.5034], ["Hf", 0.4167, 0.2043, 0.7916], ["O", 0.1044, 0.0712, 0.7312], ["O", 0.0838, 0.4592, 0.631], ["O", 0.6578, 0.9736, 0.8416], ["O", 0.0828, 0.4266, 0.7387], ["N", 0.9444, 0.5466, 0.8866], ["Hf", 0.2672, 0.5613, 0.9115], ["O", 0.8301, 0.0175, 0.7427], ["O", 0.6485, 0.1554, 0.6146], ["La", 0.5574, 0.4433, 0.8366], ["O", 0.7194, 0.7596, 0.8881], ["Hf", 0.4098, 0.839, 0.9033], ["Hf", 0.7354, 0.0468, 0.6997], ["O", 0.9293, 0.8124, 0.4829], ["O", 0.5745, 0.5786, 0.6138], ["O", 0.7108, 0.7111, 0.7245]]}, "structure_after_r2scan": {"lattice_angstrom": [[13.113, 0.0, 0.0], [0.0, 13.113, 0.0], [0.0, 0.0, 35.448]], "sites_fractional": [["In", 0.0172, 0.9954, 0.4703], ["In", 0.2289, 0.2077, 0.4367], ["In", 0.9416, 0.4718, 0.464], ["In", 0.2691, 0.7751, 0.4556], ["In", 0.4745, 0.9461, 0.4677], ["In", 0.7665, 0.2535, 0.4619], ["In", 0.4901, 0.4914, 0.4718], ["In", 0.7869, 0.7559, 0.4557], ["Sb", 0.1213, 0.3842, 0.4178], ["Sb", 0.3983, 0.1042, 0.4155], ["Sb", 0.1238, 0.882, 0.4147], ["Sb", 0.3853, 0.6228, 0.4182], ["Sb", 0.6244, 0.3752, 0.4188], ["Sb", 0.8776, 0.1083, 0.4207], ["Sb", 0.6323, 0.8726, 0.419], ["Sb", 0.8751, 0.6095, 0.408], ["In", 0.9951, 0.2452, 0.3723], ["In", 0.2527, 0.0012, 0.3683], ["In", 0.0026, 0.7508, 0.3689], ["In", 0.2567, 0.5061, 0.3705], ["In", 0.5066, 0.2541, 0.37], ["In", 0.749, 1.0, 0.3702], ["In", 0.5046, 0.7492, 0.3708], ["In", 0.7367, 0.4883, 0.367], ["Sb", 0.125, 0.125, 0.3237], ["Sb", 0.375, 0.375, 0.3237], ["Sb", 0.125, 0.625, 0.3237], ["Sb", 0.375, 0.875, 0.3237], ["Sb", 0.625, 0.125, 0.3237], ["Sb", 0.875, 0.375, 0.3237], ["Sb", 0.625, 0.625, 0.3237], ["Sb", 0.875, 0.875, 0.3237], ["In", 0.0, 0.0, 0.2774], ["In", 0.25, 0.25, 0.2774], ["In", 0.0, 0.5, 0.2774], ["In", 0.25, 0.75, 0.2774], ["In", 0.5, 0.0, 0.2774], ["In", 0.75, 0.25, 0.2774], ["In", 0.5, 0.5, 0.2774], ["In", 0.75, 0.75, 0.2774], ["Sb", 0.125, 0.375, 0.2312], ["Sb", 0.375, 0.125, 0.2312], ["Sb", 0.125, 0.875, 0.2312], ["Sb", 0.375, 0.625, 0.2312], ["Sb", 0.625, 0.375, 0.2312], ["Sb", 0.875, 0.125, 0.2312], ["Sb", 0.625, 0.875, 0.2312], ["Sb", 0.875, 0.625, 0.2312], ["In", 0.0, 0.25, 0.185], ["In", 0.25, 0.0, 0.185], ["In", 0.0, 0.75, 0.185], ["In", 0.25, 0.5, 0.185], ["In", 0.5, 0.25, 0.185], ["In", 0.75, 0.0, 0.185], ["In", 0.5, 0.75, 0.185], ["In", 0.75, 0.5, 0.185], ["Sb", 0.125, 0.125, 0.1387], ["Sb", 0.375, 0.375, 0.1387], ["Sb", 0.125, 0.625, 0.1387], ["Sb", 0.375, 0.875, 0.1387], ["Sb", 0.625, 0.125, 0.1387], ["Sb", 0.875, 0.375, 0.1387], ["Sb", 0.625, 0.625, 0.1387], ["Sb", 0.875, 0.875, 0.1387], ["In", 0.0032, 0.001, 0.0899], ["In", 0.2323, 0.2661, 0.094], ["In", 0.9969, 0.5041, 0.0916], ["In", 0.2363, 0.7657, 0.09], ["In", 0.5046, 0.9937, 0.0933], ["In", 0.7507, 0.2521, 0.0912], ["In", 0.5076, 0.4939, 0.093], ["In", 0.7428, 0.7556, 0.0943], ["Sb", 0.1161, 0.3842, 0.0414], ["Sb", 0.3555, 0.1228, 0.0556], ["Sb", 0.1214, 0.8897, 0.0351], ["Sb", 0.3658, 0.618, 0.0546], ["Sb", 0.6271, 0.3737, 0.0435], ["Sb", 0.8814, 0.1338, 0.0447], ["Sb", 0.61, 0.8587, 0.0436], ["Sb", 0.8672, 0.6362, 0.0486], ["In", 0.9851, 0.2737, 0.9888], ["In", 0.2032, 0.09, 0.9978], ["In", 0.9355, 0.7966, 0.0007], ["In", 0.3052, 0.4532, 0.007], ["In", 0.478, 0.2387, 0.0076], ["In", 0.7825, 0.9599, 0.0124], ["In", 0.4604, 0.6745, 0.9885], ["In", 0.7223, 0.5414, 0.0007], ["La", 0.6046, 0.7406, 0.5972], ["O", 0.5108, 0.9476, 0.9192], ["Hf", 0.5451, 0.2586, 0.6265], ["La", 0.452, 0.9786, 0.9827], ["Hf", 0.9924, 0.5284, 0.754], ["N", 0.3895, 0.496, 0.8772], ["O", 0.5168, 0.9031, 0.5939], ["O", 0.473, 0.7332, 0.5519], ["La", 0.9947, 0.9537, 0.8517], ["La", 0.1182, 0.8788, 0.5773], ["La", 0.3555, 0.6526, 0.8372], ["N", 0.023, 0.7375, 0.5551], ["O", 0.6863, 0.3214, 0.6401], ["Hf", 0.86, 0.8791, 0.6441], ["O", 0.2941, 0.7187, 0.9014], ["O", 0.5261, 0.9795, 0.5225], ["N", 0.36, 0.8569, 0.4935], ["N", 0.7256, 0.187, 0.6965], ["O", 0.9043, 0.0787, 0.8154], ["O", 0.7577, 0.8643, 0.6889], ["O", 0.4243, 0.8476, 0.8415], ["O", 0.1721, 0.6866, 0.4923], ["O", 0.0849, 0.9498, 0.9187], ["O", 0.1373, 0.6409, 0.6349], ["O", 0.7436, 0.549, 0.8194], ["O", 0.9818, 0.1971, 0.5374], ["O", 0.314, 0.954, 0.8903], ["Hf", 0.2718, 0.5874, 0.722], ["Hf", 0.6837, 0.1762, 0.9468], ["N", 0.8657, 0.5285, 0.6547], ["O", 0.7683, 0.7739, 0.8058], ["O", 0.2239, 0.4063, 0.9111], ["O", 0.8481, 0.2258, 0.9466], ["La", 0.1101, 0.7623, 0.9153], ["Hf", 0.224, 0.5099, 0.6311], ["O", 0.4468, 0.1543, 0.6476], ["O", 0.3919, 0.0873, 0.8299], ["Hf", 0.985, 0.5437, 0.9453], ["O", 0.4705, 0.2993, 0.8911], ["La", 0.9765, 0.5872, 0.6012], ["O", 0.3016, 0.9693, 0.7729], ["Hf", 0.8003, 0.5796, 0.7024], ["Hf", 0.8462, 0.2993, 0.5445], ["O", 0.5603, 0.2059, 0.7951], ["O", 0.6302, 0.501, 0.5044], ["N", 0.7047, 0.2455, 0.5166], ["Hf", 0.1275, 0.2798, 0.9142], ["O", 0.0421, 0.1546, 0.8895], ["Hf", 0.7808, 0.192, 0.6403], ["O", 0.2642, 0.7285, 0.7017], ["N", 0.7898, 0.3082, 0.8328], ["O", 0.9396, 0.3856, 0.5756], ["La", 0.3611, 0.8131, 0.751], ["Hf", 0.7632, 0.5715, 0.5257], ["O", 0.3797, 0.9114, 0.6936], ["O", 0.1631, 0.8803, 0.6427], ["O", 0.948, 0.9348, 0.5995], ["O", 0.8634, 0.982, 0.8932], ["O", 0.1196, 0.6115, 0.7363], ["N", 0.2596, 0.2044, 0.8949], ["O", 0.733, 0.7153, 0.5091], ["La", 0.9413, 0.0692, 0.9405], ["N", 0.9893, 0.5877, 0.8087], ["O", 0.377, 0.3202, 0.8192], ["La", 0.3038, 0.6559, 0.5396], ["La", 0.6997, 0.9372, 0.9049], ["O", 0.3777, 0.5233, 0.5128], ["N", 0.5306, 0.7348, 0.6637], ["O", 0.5174, 0.3276, 0.5776], ["La", 0.312, 0.2819, 0.6745], ["O", 0.1698, 0.0145, 0.8481], ["O", 0.2955, 0.8366, 0.5767], ["N", 0.9536, 0.4688, 0.8083], ["O", 0.5203, 0.6088, 0.8149], ["O", 0.8142, 0.9924, 0.542], ["O", 0.4766, 0.3476, 0.501], ["O", 0.7765, 0.6284, 0.5767], ["O", 0.6488, 0.5211, 0.6884], ["O", 0.1174, 0.2481, 0.6821], ["O", 0.3064, 0.6414, 0.7729], ["Hf", 0.3032, 0.952, 0.8311], ["La", 0.3323, 0.7975, 0.6443], ["O", 0.9242, 0.661, 0.7259], ["N", 0.3936, 0.3488, 0.9803], ["O", 0.9722, 0.9089, 0.6836], ["Hf", 0.6062, 0.3554, 0.5303], ["O", 0.3618, 0.5595, 0.9597], ["N", 0.9093, 0.3287, 0.4873], ["O", 0.4149, 0.8095, 0.9614], ["O", 0.0177, 0.773, 0.8589], ["La", 0.3344, 0.3802, 0.5484], ["N", 0.5888, 0.9766, 0.7001], ["O", 0.8388, 0.5037, 0.9617], ["Hf", 0.4539, 0.0438, 0.6881], ["Hf", 0.7889, 0.4289, 0.7944], ["N", 0.1035, 0.172, 0.9621], ["O", 0.4227, 0.1169, 0.7356], ["O", 0.7434, 0.4215, 0.5547], ["O", 0.7428, 0.8587, 0.6019], ["La", 0.7963, 0.3957, 0.9094], ["O", 0.8315, 0.1764, 0.582], ["Hf", 0.6281, 0.6472, 0.9131], ["O", 0.256, 0.4637, 0.6863], ["O", 0.1346, 0.5892, 0.9377], ["N", 0.6009, 0.6121, 0.9688], ["La", 0.4467, 0.1221, 0.9018], ["Hf", 0.1119, 0.2539, 0.7383], ["La", 0.9641, 0.2444, 0.8325], ["N", 0.8456, 0.4636, 0.7364], ["O", 0.5397, 0.7908, 0.7545], ["N", 0.9992, 0.897, 0.7812], ["O", 0.6627, 0.3273, 0.9446], ["O", 0.6384, 0.4238, 0.7719], ["Hf", 0.9638, 0.0411, 0.7646], ["O", 0.2489, 0.5218, 0.5745], ["La", 0.5803, 0.5945, 0.7553], ["O", 0.0271, 0.9831, 0.5283], ["O", 0.919, 0.2506, 0.6461], ["N", 0.6506, 0.5078, 0.8934], ["La", 0.6016, 0.8065, 0.8248], ["Hf", 0.1947, 0.0566, 0.9044], ["N", 0.2561, 0.2205, 0.7553], ["O", 0.2705, 0.0886, 0.6812], ["La", 0.0667, 0.7482, 0.681], ["Hf", 0.335, 0.3428, 0.8732], ["La", 0.0891, 0.0424, 0.6619], ["La", 0.6397, 0.3387, 0.7116], ["La", 0.6535, 0.0207, 0.5687], ["Hf", 0.0565, 0.2639, 0.4973], ["Hf", 0.6089, 0.8173, 0.7029], ["O", 0.0231, 0.3842, 0.9465], ["O", 0.9744, 0.7032, 0.9539], ["N", 0.9162, 0.5736, 0.5096], ["N", 0.5388, 0.1356, 0.9658], ["Hf", 0.4273, 0.8739, 0.5486], ["O", 0.1824, 0.5864, 0.8577], ["O", 0.3014, 0.0445, 0.9529], ["Hf", 0.0553, 0.5008, 0.8545], ["La", 0.8461, 0.8152, 0.7511], ["O", 0.7508, 0.0343, 0.9597], ["Hf", 0.2571, 0.0758, 0.7363], ["O", 0.5127, 0.7216, 0.8894], ["O", 0.1104, 0.1432, 0.4697], ["O", 0.1629, 0.3158, 0.5309], ["O", 0.0636, 0.1045, 0.6012], ["O", 0.3564, 0.6065, 0.6401], ["O", 0.654, 0.1337, 0.8946], ["La", 0.7217, 0.4842, 0.6183], ["La", 0.697, 0.1374, 0.8274], ["O", 0.9958, 0.2053, 0.7694], ["La", 0.8513, 0.821, 0.5501], ["O", 0.4929, 0.3454, 0.6709], ["La", 0.51, 0.4263, 0.9414], ["La", 0.8479, 0.6681, 0.852], ["La", 0.0795, 0.2889, 0.5961], ["O", 0.2451, 0.8125, 0.8143], ["La", 0.9675, 0.3856, 0.6781], ["Hf", 0.4961, 0.5841, 0.6629], ["O", 0.9288, 0.7442, 0.6371], ["Hf", 0.9375, 0.0643, 0.5664], ["O", 0.8077, 0.0378, 0.6496], ["O", 0.077, 0.3513, 0.864], ["O", 0.2663, 0.3489, 0.6158], ["O", 0.4348, 0.57, 0.7168], ["La", 0.1001, 0.7385, 0.7995], ["Hf", 0.0208, 0.6926, 0.5028], ["Hf", 0.4118, 0.1928, 0.7911], ["O", 0.1011, 0.0737, 0.7317], ["O", 0.0788, 0.4476, 0.6304], ["O", 0.6551, 0.964, 0.8418], ["O", 0.068, 0.4004, 0.7377], ["N", 0.9452, 0.5382, 0.8915], ["Hf", 0.2736, 0.5539, 0.9138], ["O", 0.8273, 0.0066, 0.7441], ["O", 0.6393, 0.1444, 0.613], ["La", 0.5588, 0.4464, 0.8406], ["O", 0.7257, 0.7512, 0.8922], ["Hf", 0.4099, 0.8309, 0.9043], ["Hf", 0.733, 0.0344, 0.7003], ["O", 0.9281, 0.8036, 0.4827], ["O", 0.5694, 0.5673, 0.6137], ["O", 0.7065, 0.699, 0.7239]]}, "definitions": "The barrier for holes is the channel's valence edge less the insulator's, and that for electrons is the insulator's conduction edge less the channel's. By our own rule, the glass's valence edge passes over one filled level for every 20 anions, which in oxides usually puts it 0.2 to 0.7 eV under the highest, and with nitrogen can put it further. Its conduction edge passes over up to as many empty levels that are spread over fewer than ten atoms.", "notes_on_the_results": {"caveats": ["The channel has next to no gap in this calculation, and any that the real one has would lower the barrier for electrons."]}, "run_times": ["r²SCAN and HSE06 on the channel's crystal in our DFT code (8 atoms): 59 s on 16 vCPUs (AMD EPYC).", "melt, quench and vibrations of the glass with PET-MAD, 6 runs (98 atoms): 749 to 2,158 s each on 4 vCPUs (AMD EPYC, Intel Xeon).", "r²SCAN relaxation of the glass in our DFT code, 6 runs (98 atoms): 384 to 1,051 s each on 16 vCPUs (AMD EPYC, Intel Xeon).", "levels of the glass in our DFT code, once with HSE06 and twice with dielectric-dependent PBE0, 6 runs (98 atoms): 467 to 2,624 s each on 16 vCPUs (AMD EPYC, Intel Xeon).", "melt and quench of the insulator on the channel with PET-MAD, 10 runs (270 atoms): 1,353 to 10,587 s each on 16 vCPUs (AMD EPYC).", "r²SCAN relaxation of the stack in our DFT code, 10 runs (270 atoms): 791 to 1,248 s each on 16 vCPUs (AMD EPYC, Intel Xeon)."]}